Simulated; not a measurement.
{"formula": "Na2AgUS4", "space_group": "P2/m", "property": "altermagnetism and spin splitting", "method": {"name": "r²SCAN", "program": "dft", "known_error": "Its classing of a given order agreed with a second analysis for all 137 antiferromagnets in our tests, so it is as sure as the calculated order and structure."}, "notes": ["The values leave out spin–orbit coupling.", "The remaining notes are on the crystal's structure and ground state.", "A partly filled 5f shell has several states in r²SCAN, and a calculation can end in one that is up to 0.1 eV per atom above the lowest, with another gap and another ranking of the magnetic orders.", "The moments on uranium are the spins alone, without the orbital moment, which opposes the spin and is usually as large or larger. The real moments on uranium, and their order, may be quite different, or they may vanish.", "r²SCAN puts the filled 5f levels of uranium too high and the empty ones too low, so the real gap may be much wider than r²SCAN's.", "The ground state's two gaps alone don't show whether spin–orbit coupling has inverted the bands.", "With spin–orbit coupling a gap in r²SCAN is usually too narrow, unless the bands are inverted, so it needn't be nearer the real one than the gap without.", "r²SCAN can choose the wrong magnetic order, or give one to a crystal that really has none."], "structure": {"cell": {"a": 6.497, "b": 4.041, "c": 6.979, "beta": 107.93}, "sites": [["Na", "1a", 0, 0, 0], ["Na", "1e", 0.5, 0.5, 0], ["Ag", "1f", 0, 0.5, 0.5], ["U", "1g", 0.5, 0, 0.5], ["S", "2m", 0.2648, 0, 0.7316], ["S", "2n", 0.2681, 0.5, 0.2761]], "relaxed_in": "r²SCAN", "starting_structure": "a calculated one from the Alexandria database"}, "values": {"is_altermagnet": false, "largest_spin_moment_within_a_sphere_μB": 1.19}, "ground_state": {"method": "r²SCAN", "program": "dft", "energy_above_hull_meV_per_atom": 29, "magnetic_order": "antiferromagnetic"}, "notes_on_the_results": {"notes": ["In the calculated order, spins are opposed in all of the U–U pairs at 4.04 Å. The real crystal's pattern can be another.", "It isn't an altermagnet, since a translation takes one spin's atoms to the other's, which makes the two spins' bands the same at every k-point. None of the orders that were searched is one."]}}